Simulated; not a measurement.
{"formula": "MgAl(HPO4)(PO4)·2H2O", "space_group": "P2_1", "property": "lattice thermal conductivity", "of": {"temperature_K": 300}, "method": {"name": "the phonons' Boltzmann equation with three-phonon, four-phonon and isotope scattering, and wave-like tunnelling between branches, on forces from r²SCAN", "program": "The DFT code, phono3py 4.13 and FourPhonon 1.3, with our own scripts for the force constants", "known_error": "In our tests near 300 K, some in PBEsol, crystals that were too anharmonic for this method or had imaginary modes came out at 0.3 to 4 times the measured value."}, "notes": ["The crystal is taken as perfectly ordered, and any mixing of its elements on one kind of site, as in a solid solution, would usually lower the conductivity, and greatly if their masses differ widely.", "An element's sites are numbered in the order in which the structure lists them.", "Wavevectors q are in the reciprocal axes of the conventional cell.", "The remaining notes are on the crystal's structure and ground state.", "The gap in r²SCAN is typically 20 to 30% too narrow, by our tests."], "caution": "Some of these results are doubtful; see the notes after them.", "values": {"conductivity_W_per_m_K": null}, "structure": {"cell": {"a": 4.986, "b": 7.767, "c": 9.933, "beta": 102.92}, "sites": [["Mg", "2a", 0.0132, -0.0058, 0.3484], ["Al", "2a", 0.2249, 0.5403, 0.1265], ["H", "2a", 0.249, 0.1447, 0.1678], ["H", "2a", 0.25, 0.7367, 0.8297], ["H", "2a", 0.2484, 0.8252, 0.6893], ["H", "2a", 0.2847, 0.2741, 0.4934], ["H", "2a", 0.4143, 0.9739, 0.2054], ["P", "2a", 0.3087, 0.2571, 0.9201], ["P", "2a", 0.3614, 0.6092, 0.4353], ["O", "2a", 0.1129, 0.1029, 0.8838], ["O", "2a", 0.1583, 0.7379, 0.7327], ["O", "2a", 0.2106, 0.7767, 0.4128], ["O", "2a", 0.2337, 0.0281, 0.1996], ["O", "2a", 0.238, 0.4775, 0.5165], ["O", "2a", 0.252, 0.3377, 0.054], ["O", "2a", 0.2853, 0.3826, 0.8035], ["O", "2a", 0.3297, 0.149, 0.4823], ["O", "2a", 0.3942, 0.6851, 0.0372], ["O", "2a", 0.3983, 0.5234, 0.2989]], "relaxed_in": "r²SCAN", "starting_structure": "a calculated one from the Materials Cloud three-dimensional crystals database, as copied in the data set Massive Atomic Diversity"}, "ground_state": {"method": "r²SCAN", "program": "dft", "energy_above_hull_meV_per_atom": 8, "magnetic_order": "none"}, "notes_on_the_results": {"notes": ["The conductivity isn't settled, since the calculation gives its phonons a mean width of 24.9% of their frequencies, counting none as over 100%, which is too wide for the method, whose limit is 8%. That width may be the method's error, since the crystal has stiff bonds, with phonons up to 3756 cm⁻¹, and where such bonds swing, as in a molecular ion, this method can overstate four-phonon scattering. Without four-phonon scattering, whose calculated rates are unsure once they are so high, the mean width would be 2.6%. The fitted force constants give no imaginary phonon.", "The solution itself came to 1.86 W/(m K), as a mean over directions. That and the figures below may be far off, and count as no values. In our tests, crystals that were too anharmonic mostly came out at 0.4 to 0.9 times their measured conductivities, but CuI at 4 times. The force constants were fitted to the forces in 142 randomly displaced supercells, with Born charges found by perturbation theory with r²SCAN.", "By direction, the solution came to 1.83 W/(m K) along a, 1.91 along b and 1.91 along c, and its principal values are 1.72, 1.91 and 1.96. The lowest lies 29° from the normal to b and c.", "The heat capacity is 2.34 MJ/(m³ K). In displacements as large as classical thermal motion's, the cubic forces are 15% of the harmonic ones. The strongest bonds set that figure, which says little of a loosely held atom. Over all the modes, most of which carry little heat, the phonons' widths are on average 24.9% of their frequencies, and would be 2.6% without four-phonon scattering. Four-phonon collisions make 49% of the scattering of those that carry the heat.", "Half of the heat is carried by phonons below 52 cm⁻¹, and nine tenths below 142, in a spectrum that reaches 3756 and whose widest gap runs from 1669 to 2872. Half is carried by free paths of over 9.6 nm, in modes that hold 0.51% of the heat capacity. Half is carried by phonons that are faster than 2.9 km/s, and half by those that live longer than 3.1 ps. These medians follow whichever modes still carry the heat, so more scattering can raise them.", "By frequency, 46% of the heat is carried below 50 cm⁻¹, and from there, in steps of 25 cm⁻¹, the shares are 27, 10, 5, 3, 2, 2 and 1%, with 4% above 225. By branch, counted from the lowest at each wavevector, the first 6 carry 33, 36, 10, 3, 1 and 1%, and the other 108 together 15%.", "These are the 8 modes with the largest shares of the heat on this mesh of 105 wavevectors, each with its number of equivalent wavevectors, its frequency, speed and lifetime, and their joint share: branch 2 at q = (0, 1/5, 0), ×2, 34 cm⁻¹, 3.8 km/s, 13 ps, 8.1%; branch 1 at q = (1/7, 0, 0), ×2, 33 cm⁻¹, 3.4 km/s, 9.9 ps, 5.8%; branch 2 at q = (0, 0, 1/3), ×2, 41 cm⁻¹, 3.1 km/s, 8.0 ps, 4.9%; branch 2 at q = (1/7, 1/5, 0), ×4, 47 cm⁻¹, 3.2 km/s, 5.7 ps, 4.9%; branch 1 at q = (0, 1/5, 0), ×2, 29 cm⁻¹, 3.4 km/s, 9.6 ps, 4.5%; branch 1 at q = (1/7, 1/5, 0), ×4, 41 cm⁻¹, 2.9 km/s, 5.5 ps, 3.8%; branch 1 at q = (1/7, 1/5, −1/3), ×4, 55 cm⁻¹, 2.9 km/s, 4.3 ps, 3.3%; branch 2 at q = (1/7, 0, 0), ×2, 36 cm⁻¹, 3.6 km/s, 5.2 ps, 3.3%. The modes nearest Γ also stand for the longer waves that the mesh misses, so their shares, and those of the lowest frequencies, depend on the mesh. The four-phonon rates are sampled at random, so the lifetime and share of a mode that is scattered mostly that way can be far off.", "It would be 56% higher without four-phonon scattering, the same with one isotope of each element, and the same by relaxation times, which treat every collision as resisting the flow. Tunnelling between modes gives 59% of it, or 1.1 W/(m K), which is left out of the shares of the heat above. Our own correction for the longest sound waves, which phono3py's mesh samples poorly, gives 9% of the conductivity. In grains of 100 nm, whose walls scatter every phonon, it is 1.76 W/(m K), or 95% as much. That includes 1.1 W/(m K) of tunnelling, which was calculated again with the walls' scattering added to the modes' widths. Of the heat in those grains, tunnelling aside, half is carried below 56 cm⁻¹ and nine tenths below 163, and the lowest three branches carry 76%. With tunnelling, the conductivity within such a grain is 1.73 W/(m K) along a, 1.76 along b and 1.83 along c. Tunnelling isn't calculated again for the mean values without four-phonon scattering and with one isotope of each element, but is held at 1.1 W/(m K).", "By the fitted force constants, the lowest optical mode at Γ is 87 cm⁻¹, moving the atoms mostly along a, with 69% of its kinetic energy on O (21% on O8 and 13% on O5) and 18% on P (10% on P2); and the lowest mode of the waves that double the cell, at q = (0, 0, 1/2), is 47 cm⁻¹, moving the atoms mostly along a, with 60% of its kinetic energy on O (12% on O8 and 12% on O5), 23% on P (19% on P2) and 11% on Mg. A mode can be low because its atoms are heavy, so these shares needn't show which atom is held most loosely.", "At 300 K its phonons are strongly damped. Heat then also shifts their frequencies, which is left out, and can change the value by a third or more. The widths and the four-phonon share may be too high, and the conductivity too low, since the crystal has stiff bonds, with phonons up to 3756 cm⁻¹, and where such bonds swing, as in a molecular ion, this method can overstate four-phonon scattering. Hydrogen's zero-point motion is large, and its effect on the force constants is left out. In our test, r²SCAN gave LiH 1.5 times its measured conductivity, and NaH 3 times a pressed pellet's.", "A separate calculation of its harmonic spectrum, by frozen waves, found no imaginary mode at its own wavevectors."]}, "run_times": {"this_property": ["Drawing of randomly displaced supercells: 11 s on 4 vCPUs (Intel Xeon).", "r²SCAN single point, 146 runs: from 4 s (114 atoms, 3 k-points) to 35 s (190 atoms, 6 k-points) on 16 vCPUs, summing to 25 min.", "r²SCAN DFPT permittivity and Born charges with their ground state (38 atoms, 30 k-points, further k-points of its own for the field's response): 18 s on 16 vCPUs (Intel Xeon).", "phono3py and FourPhonon, phonon Boltzmann transport with three-phonon scattering and randomly sampled four-phonon processes, after a fit of force constants to given forces (38 atoms, 105 three-phonon q-points): 28 min on 32 vCPUs (AMD EPYC).", "Together these used 21 vCPU-hours."]}}